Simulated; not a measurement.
{"formula": "CaBi3", "space_group": "P-1", "property": "optical response and colour of a metal", "method": {"name": "r²SCAN+rVV10", "program": "dft", "known_error": "In our tests on 21 metals, its reflectance near 633 nm missed the measured one by 4 percentage points in the median, but by 19 to 28 in copper, TiN and AuAl₂, and in an earlier test by 38 in VN."}, "notes": ["The spectrum is that of independent particles, without local fields or spin–orbit coupling. The free electrons' damping isn't calculated, but taken as 0.1 eV. The transitions between bands are smeared by 0.1 eV, and their lifetimes, which would smooth peaks and dips, are left out.", "A reflectance is a flat surface's at normal incidence, and the colour is that of its mirror reflection in daylight. They and ε are means over polarisations. The film is free-standing and has that mean ε, and the sunlight is AM1.5G. The sphere is far smaller than the wavelength, and a value for a range is a mean over photon energy.", "The lowest plasmon is taken as the first energy at which ε₁ rises through zero with an ε₂ under 2, or under 5 if that zero is sharp. The strongest peak of energy loss can lie far higher. Over 8 eV ε₁ often grazes zero, so the plasmon can be many eV wide, and another zero could have counted. Its energy hasn't been tested against measurement.", "The remaining notes are on the crystal's structure and ground state.", "The crystal's structure is within 0.1 Å of space group C2/m."], "caution": "The crystal's structure or ground state is in some doubt; see the notes after the results.", "values": {"unscreened_plasma_energy_of_free_electrons_eV": 3.44, "least_unscreened_plasma_energy_over_polarisations_eV": 2.03, "polarisation_of_plasmon_and_onset": "in the direction in which the crystal conducts best", "lowest_plasmon_eV": 13.02, "interband_onset_eV": null, "reflectance_percent": {"450 nm": 59, "550 nm": 62, "633 nm": 62, "650 nm": 62}, "permittivity_at_633_nm": {"ε1": -3.2, "ε2": 29}, "interband_ε2": {"0.5 eV": 42, "0.75 eV": 34, "1 eV": 36, "1.25 eV": 35, "1.5 eV": 31, "2 eV": 28, "3 eV": 14, "5 eV": 6.1}, "plasmonic_quality_−ε1/ε2_at_633_nm": 0.11, "colour_CIELAB": {"L*": 83, "a*": -1, "b*": 3, "C*": 3}, "sunlight_absorbed_by_an_opaque_piece_percent": 40, "daylight_through_a_10_nm_film_percent": 18, "width_of_hyperbolic_range_eV": 0.0, "absorption_of_a_small_sphere_in_water_um2_per_um3": {"400 to 700 nm": 13, "700 to 1350 nm": 3.8}, "mean_interband_ε2_from_800_to_2500_nm": 35}, "structure": {"cell": {"a": 6.393, "b": 6.621, "c": 6.624, "alpha": 80.46, "beta": 74.4, "gamma": 74.39}, "sites": [["Ca", "2i", 0.2131, 0.1612, 0.1594], ["Bi", "2i", 0.2501, 0.541, 0.5406], ["Bi", "2i", 0.269, 0.0692, 0.6564], ["Bi", "2i", 0.2698, 0.6579, 0.0689]], "relaxed_in": "r²SCAN+rVV10", "starting_structure": "a guess, made by putting other elements into another crystal's structure, and relaxing or resizing it with learned potentials"}, "ground_state": {"method": "r²SCAN+rVV10", "program": "dft", "energy_above_hull_meV_per_atom": 66, "magnetic_order": "none"}, "notes_on_the_results": {"notes": ["The free electrons' plasma energy is 3.44 eV (4.2 at 49° from a, 3.7 at 49° from c and 2.0 at 41° from a). The plasmon is given for light polarised in the direction in which the crystal conducts best. That polarisation's ε₁ first rises through zero at 0.71 eV, but with an ε₂ of 48 that is too damped to count as a plasmon. The lowest zero that is sharp, or has little loss, is the plasmon at 13.02 eV.", "For light polarised in the direction in which the crystal conducts best, the ε₂ of the transitions between bands is already over 1 at 0.3 eV, the lowest energy that is looked at, so no onset is given. A clear window, in which it stays under 1 just above the plasmon, is looked for only where the plasmon lies under 5 eV.", "At 633 nm, by axis, ε is −14 + 25i at 43° from a, −1.5 + 40i at 49° from c and 5.8 + 22i at 45° from c. Depending on the polarisation, the reflectance runs from 52 to 69%, a contrast of 17 points.", "The absorption of a small sphere of it in water has no strong, clear peak between 0.5 and 5 eV, but rises to 89 μm² per μm³ by 5 eV. The sphere's plasmon needs ε₁ near −3.5 and a small ε₂.", "From 1.29 eV to 3.10 eV, ε₁ is negative for one polarisation and positive for another, and that is the widest of several such stretches. But to count as hyperbolic it has to be larger in size than ε₂ in both, and no such range is 0.05 eV wide. Within that stretch it comes nearest at 1.78 eV, where ε is −12 + 34i at 46° from a and 8.2 + 23i at 44° from a.", "The remaining notes are on the crystal's structure and ground state.", "Another structure of this formula, one from the Materials Project in space group Pm-3m, lies 10 meV per atom below the crystal."]}, "run_times": {"this_property": ["r²SCAN+rVV10 single point with independent-particle optics (8 atoms, 280 k-points, 140-point k-mesh for the optics, 136 bands, k·p interpolation between the k-points): 1.9 min on 16 vCPUs (Intel Xeon)."]}}